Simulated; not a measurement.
{"formula": "YZnAsO", "space_group": "R-3m", "property": "lattice thermal conductivity", "of": {"temperature_K": 300}, "method": {"name": "the phonons' Boltzmann equation with three-phonon, four-phonon and isotope scattering, and wave-like tunnelling between branches, on forces from r²SCAN", "program": "The DFT code, phono3py 4.13 and FourPhonon 1.3, with our own scripts for the force constants", "known_error": "In our test of r²SCAN near 300 K on 44 crystals that are bonded in three dimensions, it lay typically 13% above single crystals' measured values and 50% above polycrystals', and one in ten was off by a factor of 2."}, "notes": ["The crystal is taken as perfectly ordered, and any mixing of its elements on one kind of site, as in a solid solution, would usually lower the conductivity, and greatly if their masses differ widely.", "The conductivity is a mean over directions, for the perfect lattice as it is at 0 K, whether or not that survives to this temperature.", "The force constants were fitted to the forces in 108 randomly displaced supercells, with Born charges found by perturbation theory with r²SCAN.", "The strongest bonds set the cubic forces' share, which says little of a loosely held atom.", "The carriers' medians are weighted by the heat that each mode carries, and that of the free path needn't be the product of the other two. These medians follow whichever modes still carry the heat, so more scattering can raise them.", "Branches are counted from the lowest at each wavevector.", "The phonons' mesh has 1,521 wavevectors, and a listed mode's share of the heat is that of all its equivalent wavevectors together. The modes nearest Γ also stand for the longer waves that the mesh misses, so their shares, and those of the lowest frequencies, depend on the mesh.", "Tunnelling between branches is in the conductivity, and is left out of the shares of the heat and of the medians.", "Wavevectors q are in the reciprocal axes of the conventional cell.", "The remaining notes are on the crystal's structure and ground state.", "The gap in r²SCAN is typically 20 to 30% too narrow, by our tests."], "caution": "Some of these results are doubtful; see the notes after them.", "values": {"conductivity_W_per_m_K": 5.4, "conductivity_by_axis_W_per_m_K": {"a": 6.2, "b": 6.2, "c": 3.9}, "isotopically_pure_conductivity_W_per_m_K": 5.4, "conductivity_in_100_nm_grains_W_per_m_K": 3.4, "conductivity_by_axis_within_one_100_nm_grain_W_per_m_K": {"a": 4.0, "b": 4.0, "c": 2.2}, "frequency_below_which_heat_is_carried_in_100_nm_grains_cm-1": {"50%": 70, "90%": 154}, "percent_of_heat_by_the_lowest_three_branches_in_100_nm_grains": 60, "lattice_thermal_diffusivity_mm2_per_s": 2.5, "isochoric_heat_capacity_MJ_per_m3_K": 2.15, "heat_carriers": {"median_free_path_nm": 45, "median_speed_km_per_s": 2.8, "median_lifetime_ps": 15, "percent_of_heat_capacity_that_carries_half_the_heat": 0.75}, "frequency_below_which_heat_is_carried_cm-1": {"50%": 53, "90%": 123}, "percent_of_heat_by_frequency_cm-1": {"0 to 40": 28, "40 to 60": 28, "60 to 80": 17, "80 to 100": 12, "100 to 120": 5, "120 to 140": 3, "140 to 160": 2, "160 to 180": 1, "over 180": 5}, "percent_of_heat_by_branch": {"1": 25, "2": 23, "3": 24, "4": 8, "5": 6, "6": 2, "7 to 24": 12}, "modes_that_carry_the_most_heat": [{"branch": 1, "at": "q = (1/13, 0, 1/3)", "equivalent_wavevectors": 6, "frequency_cm-1": 25, "speed_km_per_s": 2.9, "lifetime_ps": 130, "percent_of_heat": 4.4}, {"branch": 3, "at": "q = (0, 1/13, 1/3)", "equivalent_wavevectors": 6, "frequency_cm-1": 44, "speed_km_per_s": 5.3, "lifetime_ps": 37, "percent_of_heat": 4.2}, {"branch": 3, "at": "q = (1/13, 0, 0)", "equivalent_wavevectors": 6, "frequency_cm-1": 41, "speed_km_per_s": 5.3, "lifetime_ps": 27, "percent_of_heat": 3.8}, {"branch": 2, "at": "q = (1/13, 0, 0)", "equivalent_wavevectors": 6, "frequency_cm-1": 22, "speed_km_per_s": 2.8, "lifetime_ps": 82, "percent_of_heat": 3.2}, {"branch": 3, "at": "q = (0, 0, 1/3)", "equivalent_wavevectors": 2, "frequency_cm-1": 20, "speed_km_per_s": 5.6, "lifetime_ps": 140, "percent_of_heat": 2.8}, {"branch": 2, "at": "q = (1/13, 0, 1/3)", "equivalent_wavevectors": 6, "frequency_cm-1": 26, "speed_km_per_s": 3.1, "lifetime_ps": 64, "percent_of_heat": 2.5}, {"branch": 3, "at": "q = (1/13, 0, 1/3)", "equivalent_wavevectors": 6, "frequency_cm-1": 43, "speed_km_per_s": 5.1, "lifetime_ps": 20, "percent_of_heat": 2.1}, {"branch": 1, "at": "q = (1/13, 0, 0)", "equivalent_wavevectors": 6, "frequency_cm-1": 22, "speed_km_per_s": 3.0, "lifetime_ps": 47, "percent_of_heat": 2.1}], "heat_capacity_weighted_anharmonic_linewidth_percent_of_frequency": 2.7, "cubic_forces_at_classical_thermal_displacements_percent_of_harmonic": 18, "four_phonon_percent_of_heat_carrying_phonons_scattering": 8, "tunnelling_percent_of_conductivity": 4}, "structure": {"cell": {"a": 3.949, "c": 30.893}, "sites": [["Y", "6c", 0, 0, 0.1219], ["Zn", "6c", 0, 0, 0.3047], ["As", "6c", 0, 0, 0.3894], ["O", "6c", 0, 0, 0.1939]], "relaxed_in": "r²SCAN", "starting_structure": "a calculated one from the Alexandria database"}, "ground_state": {"method": "r²SCAN", "program": "dft", "energy_above_hull_meV_per_atom": 10, "magnetic_order": "none"}, "notes_on_the_results": {"notes": ["The conductivity would be 9% higher without four-phonon scattering, and 1% lower in the relaxation-time approximation.", "Our own correction for the longest sound waves, which phono3py's mesh samples poorly, gives 11% of the conductivity.", "The grains' walls are taken to scatter every phonon. The conductivity in grains includes 0.19 W/(m K) of tunnelling, which was calculated again with the walls' scattering added to the modes' widths. The values by axis within one grain include tunnelling.", "Tunnelling isn't calculated again for the mean values without four-phonon scattering and with one isotope of each element, but is held at 0.19 W/(m K).", "By the fitted force constants, the lowest optical mode at Γ is 66 cm⁻¹, moving the atoms mostly perpendicular to c, with 50% of its kinetic energy on As and 44% on Zn; and the lowest mode of the waves that double the cell, at q = (0, 0, 3/2), is 36 cm⁻¹, moving the atoms mostly perpendicular to c, with 48% of its kinetic energy on Y, 26% on As and 19% on Zn. Under 40 cm⁻¹ the fit can be off by tens of cm⁻¹, and can hide a weak instability. A mode can be low because its atoms are heavy, so these shares needn't show which atom is held most loosely.", "A separate calculation of its harmonic spectrum, by frozen waves, found no imaginary mode at its own wavevectors.", "The remaining notes are on the crystal's structure and ground state.", "The crystal lies 10 meV per atom above another structure of this formula, one from the Materials Project in space group P4/nmm."]}, "run_times": {"this_property": ["Drawing of randomly displaced supercells: 1 s on 4 vCPUs (AMD EPYC).", "r²SCAN single point, 64 runs: from 7 s (40 atoms, 12 k-points) to 23 s (40 atoms, 36 k-points) on 16 vCPUs (AMD EPYC), summing to 11 min.", "r²SCAN single point, 48 runs: from 14 s (32 atoms, 2×2×2 k-mesh) to 30 s (32 atoms, 15 k-points) on 4 vCPUs (AMD EPYC), summing to 15 min.", "r²SCAN DFPT permittivity and Born charges with their ground state (8 atoms, 169 k-points, further k-points of its own for the field's response): 18 s on 16 vCPUs (AMD EPYC).", "phono3py and FourPhonon, phonon Boltzmann transport with three-phonon scattering and randomly sampled four-phonon processes, after a fit of force constants to given forces (8 atoms, 1,521 three-phonon q-points): 3.5 min on 16 vCPUs (AMD EPYC).", "Together these used 4.9 vCPU-hours."]}}